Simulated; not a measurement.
{"formula": "Zr2At3Cl3", "space_group": "Amm2", "property": "refractive index and optical absorption", "method": {"name": "r²SCAN with spin–orbit coupling, by independent particles, with the shift that would give HSE06's gap without the coupling, and without excitons, local fields or phonons", "program": "dft", "known_error": "In our tests it missed 15 measured gaps of compounds of Tl, Pb or Bi by 0.4 eV on average, mostly too low, and eight refractive indices were 4% too high."}, "notes": ["Each transition is smeared by 0.1 eV, which limits how well an onset is placed.", "The remaining notes are on the crystal's structure and ground state.", "Nearly all the compounds of At from which the hull is built are copies of like elements' compounds, so a missing competing phase is likelier than usual.", "Spin–orbit coupling, left out unless a result names it, is strong in At. In our r²SCAN tests it raised four astatides' formation energies by 0.2 eV per At atom, lowered KAtF₄'s by as much, and narrowed the astatides' gaps by up to 0.9 eV."], "caution": "Some of these results are doubtful; see the notes after them.", "values": {"refractive_index_at_long_wavelengths": 3.04, "electronic_permittivity": 10.5, "refractive_index_at_589_nm": 1.79, "refractive_index_at_589_nm_by_polarisation": {"along a": 0.51, "along b": 2.48, "along c": 2.38}, "birefringence_at_long_wavelengths": 2.416, "birefringence_at_589_nm": 1.968, "abbe_number": null, "onset_of_direct_absorption_at_1_per_μm_eV": 0.77, "onset_above_band_gap_eV": 0.07, "onset_of_direct_absorption_at_10_per_μm_eV": 0.89, "direct_absorption_at_589_nm_per_μm": 15, "efficiency_of_an_ideal_solar_cell_0.5_μm_thick_by_direct_absorption_percent": 21.8}, "structure": {"cell": {"a": 6.298, "b": 12.189, "c": 7.346}, "sites": [["Zr", "4c", 0.2374, 0, 0], ["At", "2a", 0, 0, 0.3483], ["At", "4e", 0.5, 0.1845, 0.1484], ["Cl", "2b", 0.5, 0, 0.7264], ["Cl", "4d", 0, 0.1399, 0.8395]], "relaxed_in": "r²SCAN+rVV10", "starting_structure": "a guess, made by putting other elements into another crystal's structure, with its cell estimated from like compounds, by learned potentials and a fit to DFT's volumes"}, "ground_state": {"method": "r²SCAN+rVV10", "program": "dft", "energy_above_hull_meV_per_atom": 29, "magnetic_order": "none"}, "notes_on_the_results": {"notes": ["Every transition is moved up by 0.41 eV, which without the coupling would make the least direct gap 0.79 eV, as in HSE06. The coupling narrows r²SCAN's least direct gap by 0.01 eV, to 0.36 eV, which the shift makes 0.77 eV. It narrows r²SCAN's band gap by 0.02 eV, and the same change turns the 0.72 eV in HSE06 into 0.70 eV.", "The absorption at 589 nm is rough: near that height above the edge, a sum on this k-mesh without the coupling is up to 40% off the converged absorption. The absorption that is given below without the coupling is the converged one.", "Some polarisation reaches 1 per μm at 0.77 eV, and at 2.41 eV all of them do, a spread of 1.63 eV. By axis, it is first reached at 0.77 eV along a, 1.77 eV along b and 2.41 eV along c.", "Up to 8 eV, the mean ε₂, smoothed by 0.1 eV, has peaks of 15 at 1.0 eV, 3.4 at 3.4 eV and 4.9 at 6.0 eV.", "Light of 589 nm lies above the direct gap, so the index there is the real part of a complex one, which we haven't tested and which can change fast with the wavelength. The mean index rises by 0.3484 from 656 to 486 nm, for an Abbe number of 2.3, which doesn't count, since the crystal absorbs at or near those wavelengths.", "The mean indices, the absorption, its onsets and the efficiency are from n and k averaged over the three principal polarisations, whose permittivities are the eigenvalues of the complex tensor. The electronic permittivity is the mean of those eigenvalues in the static limit, and so needn't be the mean index squared. At 589 nm the three polarisations have indices of 0.51, 2.38 and 2.48, and coefficients 4πk/λ of 43, 0.70 and 2.2 per μm. Where the polarisations differ much, a real film or powder can be far from their mean, depending on its grains' size and orientation. For the first polarisation, ε₁ is negative, and a flat face would reflect 68% of the light, so the coefficient says how fast light dies away inside the crystal, and not how much of a beam is absorbed. Strong transitions at lower photon energies push at least one polarisation's ε₁ near or below zero there. Local fields and those transitions' lifetimes would move and weaken that resonance, so the values at this wavelength are only rough.", "Sunlight (AM1.5G) offers 60.7 mA/cm² above the band gap of 0.70 eV, of which a film 500 nm thick on a mirror, with no reflection at its front, absorbs 56.1 by direct transitions. With only the radiative loss of a perfect absorber with that gap, a film's efficiency would be 21.8%. That is as uncertain as the absorption near the edge.", "Without the coupling, by the same functional and shift, absorption would reach 1 per μm at 0.79 eV, which is 0.07 eV above its band gap of 0.72 eV; the spread between polarisations would be 1.91 eV; at 589 nm the absorption would be 13 per μm and the index 1.62; a film's efficiency would be 21.9%.", "Local fields would lower the index and the absorption most for light polarised perpendicular to its chains. The shift exceeds the unshifted direct gap with the coupling, so the strength of the absorption near the edge is uncertain. The coupling could be strong enough here to have inverted the bands, which this crystal's symmetry wouldn't show. If it has, this isn't an ordinary insulator's spectrum.", "The onsets share the error of HSE06's gap. In our tests on 27 semiconductors to which it gave under 1 eV, HSE06 missed the measured gap by 0.2 eV on average.", "The remaining notes are on the crystal's structure and ground state.", "In r²SCAN+rVV10, a gap as narrow as this crystal's is often half the real one, or less."]}, "run_times": {"this_property": ["r²SCAN single point, 2 runs (8 atoms): 15 s (36 k-points) and 23 s (120 k-points) on 4 vCPUs (Intel Xeon).", "r²SCAN single point with band energies (8 atoms, 96 k-points, bands at 97 k-points): 43 s on 16 vCPUs (Intel Xeon).", "r²SCAN single point with band energies (8 atoms, 96 k-points, bands at 43 k-points): 64 s on 4 vCPUs (Intel Xeon).", "HSE06 single point with band energies, 2 runs (8 atoms, 64 k-points, bands at 4 k-points): 24 to 68 s each on 16 vCPUs.", "r²SCAN+SOC single point with band energies (8 atoms, 72 k-points, with a search for the band edges over many further k-points): 6.3 min on 16 vCPUs (Intel Xeon).", "r²SCAN+SOC ground state and band symmetries (8 atoms, 4×4×4 k-mesh): 72 s on 16 vCPUs (Intel Xeon).", "r²SCAN+SOC single point with independent-particle optics (8 atoms, 105 k-points, 2,835-point k-mesh for the optics, 118 empty bands): 28 min on 32 vCPUs (Intel Xeon).", "r²SCAN single point with independent-particle optics (8 atoms, 105 k-points, 2,835-point k-mesh for the optics, 59 empty bands): 3.1 min on 16 vCPUs (AMD EPYC).", "r²SCAN single point with independent-particle optics (8 atoms, 120 k-points, 59 empty bands, k·p interpolation between the k-points): 36 min on 4 vCPUs (Intel Xeon).", "Together these used 21 vCPU-hours."]}}